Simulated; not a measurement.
{"formula": "Sr3Fe2TcO9", "space_group": "C2/m", "property": "magnetic ground state among collinear orders", "method": {"name": "r²SCAN+U (U = 2.5 eV on Fe)", "program": "dft", "known_error": "On oxides and halides with a U in our tests, it told rightly whether a magnet has a net moment or is an antiferromagnet in 158 of 184, missed measured ordered moments by 0.3 μB on average, and gave an order to 10 of 11 that really have none. Its competing phases and elements may have used any of our builds. Put on one zero, their energies agreed within 0.13 meV per atom in nine of ten, but about one magnetic run in fifty ended in another state."}, "notes": ["The moments are spins alone, and a site's is that within a sphere whose radius is about 0.4 of its atom's shortest bond. That holds only a third to three quarters of a 4d or 5d ion's spin.", "A label such as Fe1 counts that element's sites, in the structure's order."], "caution": "Some of these results are doubtful; see the notes after them.", "values": {"magnetic_order": "ferrimagnetic", "kind_of_order_is_decided_in_this_method": true, "net_moment_μB_per_formula_unit": 4.0, "magnetisation_T": 0.26, "site_moments_μB": {"Fe1": -3.88, "Fe2": 3.88, "Fe3": 3.83, "Tc": -0.5, "O1": 0.06, "O2": 0.07, "O3": 0.07, "O4": 0.06, "O5": 0.06, "O6": 0.06, "O7": 0.06, "O8": 0.05}, "spin_polarisation_at_fermi_level_percent": -100, "whole_band_gap_of_the_insulating_spin_eV": 1.15, "list_of_orders": [{"order": "the ground state's order (spins opposed in all of the Fe1–Fe3 pairs at 3.89 Å, all at 3.91 Å, all of the Fe1–Fe2 pairs at 3.96 Å and none of the Fe2–Fe3 pairs at 5.53 Å)", "energy_meV_per_magnetic_atom": -89}, {"order": "spins opposed in all of the Fe1–Fe3 pairs at 3.89 Å, all at 3.91 Å, none of the Fe1–Fe2 pairs at 3.96 Å and all of the Fe2–Fe3 pairs at 5.53 Å (0.6 μB on Tc)", "energy_meV_per_magnetic_atom": -46}, {"order": "spins opposed in all of the Fe1–Fe3 pairs at 3.89 Å, all at 3.91 Å, all of the Fe1–Fe2 pairs at 3.96 Å and all of the Fe2–Fe3 pairs at 5.53 Å", "energy_meV_per_magnetic_atom": -43}, {"order": "parallel spins on Fe1, Fe2 and Fe3 with Tc opposed (0.7 μB on Tc)", "energy_meV_per_magnetic_atom": 0}]}, "structure": {"cell": {"a": 17.513, "b": 7.918, "c": 5.533, "beta": 108.3}, "sites": [["Sr", "4g", 0, 0.2354, 0], ["Sr", "8j", 0.16, 0.2423, 0.6577], ["Fe", "2c", 0, 0, 0.5], ["Fe", "2d", 0, 0.5, 0.5], ["Fe", "4i", 0.1641, 0, 0.1629], ["Tc", "4i", 0.3322, 0, 0.8342], ["O", "4h", 0, 0.2556, 0.5], ["O", "4i", 0.0777, 0, 0.3048], ["O", "4i", 0.0939, 0, 0.8213], ["O", "4i", 0.2431, 0, 0.5339], ["O", "4i", 0.2651, 0, 0.0439], ["O", "4i", 0.4021, 0, 0.6287], ["O", "4i", 0.4245, 0, 0.1296], ["O", "8j", 0.1695, 0.2578, 0.1693]], "relaxed_in": "r²SCAN+U (U = 2.5 eV on Fe)", "starting_structure": "a guess, made by putting other elements into another crystal's structure, and relaxing or resizing it with learned potentials"}, "ground_state": {"method": "r²SCAN+U", "program": "dft", "energy_above_hull_meV_per_atom": 0}, "notes_on_the_results": {"notes": ["By their coarse meshes of k-points, the list's energies can be several meV off.", "The polarisation is averaged over about 0.1 eV, and is negative since it favours the minority spin.", "Spins are opposed in all of the Fe1–Fe3 pairs at 3.89 Å and in all of the Fe1–Fe2 pairs at 3.96 Å. The pairs that O bridges at over 140° are Fe–O–Fe at 3.89 Å (167 to 172°) and 3.96 Å (180°), all opposed; and Fe–O–Tc at 3.92 Å (162 to 165°) and 3.96 Å (167 to 177°), all opposed.", "This is the lowest state found from 46 collinear starts. The list's distances and energies, per Fe, are from rougher runs with fewer k-points, on the structure relaxed from parallel spins. With the two compared states relaxed and with the full k-points, this state lies 127 meV per Fe below the state whose large Fe spins are parallel. The list leaves out further states, from −31 up.", "The electrons with a U may settle in several states, and this is the lowest that a search found in this cell.", "It is a half-metal, with its gap in the majority spin.", "The crystal comes out as a metal with its U, which suits insulators: a U favours moments, and an order of charges or orbitals that would open a gap can be missed."]}}